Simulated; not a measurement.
{"formula": "ZrNiSn", "space_group": "F-43m", "property": "large polarons", "method": {"name": "r²SCAN, by Fröhlich's model and Feynman's solution of it, from the band masses, the Born charges and the vibrations at Γ", "program": "dft", "known_error": "In our tests on six simple semiconductors and halides, the electrons' coupling lay within 20% of the value that follows from measurements in five (listed by Devreese, arXiv:cond-mat/0004497) and was half of it in CuCl (whose measured phonon we took from memory), and holes, edges of d or f bands and compounds of Pb, Bi or Po weren't tested."}, "notes": ["Spin–orbit coupling is left out. Where an edge is made of the levels of Sn, other than s levels, it can change that carrier's mass severalfold, and the other values change with the mass.", "Masses are in electron masses, at the polar phonons' energy from each band edge, and α is the Fröhlich coupling. The model leaves out short-range forces, which can trap a carrier whatever its α.", "The remaining notes are on the crystal's structure and ground state.", "In an intermetallic compound, boride, carbide or silicide of a transition metal, the gap in r²SCAN can be too wide as well as too narrow."], "caution": "Some of these results are doubtful; see the notes after them.", "values": {"electron_frohlich_coupling": 0.196, "electron_polaron_binding_meV": 6.2, "electron_polaron_mass_m_e": 0.63, "hole_frohlich_coupling": 0.24, "hole_polaron_binding_meV": 7.6, "hole_polaron_mass_m_e": 1.0, "mean_longitudinal_polar_phonon_meV": 32}, "structure": {"cell": {"a": 6.114}, "sites": [["Zr", "4a", 0, 0, 0], ["Ni", "4c", 0.25, 0.25, 0.25], ["Sn", "4b", 0.5, 0.5, 0.5]], "relaxed_in": "r²SCAN", "starting_structure": "a calculated one from the Materials Project"}, "ground_state": {"method": "r²SCAN", "program": "dft", "energy_above_hull_meV_per_atom": 0, "magnetic_order": "none"}, "notes_on_the_results": {"notes": ["ε∞ is 19.31 and ε₀ is 24.7, and 1/ε∞ − 1/ε₀, as a mean over directions, is 0.0113. The longitudinal polar modes that screen most lie at about 32 meV.", "Electrons, at X: the conductivity mass is 0.60, and α uses ⟨√m⟩² = 0.69. Summed over the polar modes, α is 0.20, and with a mean phonon of 32 meV the length √(ħ/2mω) is 13.1 Å. The polaron is bound by 6.2 meV, and its mass is 0.63. With the band's anisotropy, the coupling is taken to add to the polaron's mass as α = 0.23 would in a round band. By direction and band, the masses run from about 0.42 to 2.6 or more, so one mass stands for them only roughly.", "Holes, at Γ: the conductivity mass is 0.98, and α uses ⟨√m⟩² = 1.0, over 3 bands. Summed over the polar modes, α is 0.24, and with a mean phonon of 32 meV the length √(ħ/2mω) is 10.7 Å. The polaron is bound by 7.6 meV, and its mass is 1.0. With the band's anisotropy, the coupling is taken to add to the polaron's mass as α = 0.27 would in a round band. By direction and band, the masses run from about 0.24 to 5.0 or more, so one mass stands for them only roughly.", "With so narrow a calculated gap, ε∞ and a light band's mass can be far off, and the polarons' values with them.", "The remaining notes are on the crystal's structure and ground state.", "Learned potentials relaxed some other structures of this formula and put them higher, and DFT didn't calculate them, so one may still be lower."]}, "run_times": {"this_property": ["r²SCAN DFPT Γ-point phonons, permittivity and Born charges with their ground state (3 atoms, 7×7×7 k-mesh, further k-points of its own for the field's response): 17 s on 4 vCPUs (Intel Xeon Platinum 8488C).", "r²SCAN single point with band energies, 2 runs (3 atoms, 7×7×7 k-mesh): 5 s (bands at 49 k-points) and 6 s (bands at 56 k-points) on 4 vCPUs (AMD EPYC).", "Together these used 1.9 vCPU-minutes."]}}